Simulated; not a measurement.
{"formula": "Ru3S8", "space_group": "R-3", "property": "electric field gradients and quadrupole couplings", "method": {"name": "r²SCAN", "program": "dft", "known_error": "In our tests on 74 crystals, 83 quadrupole couplings of various elements lay typically 10% from the measured ones, and within 25% four times in five, though small ones can be far off."}, "notes": ["The gradients are for atoms at rest. Vzz is the tensor's principal value of largest size. A coupling is the size of eQVzz/h, for the isotope's tabulated quadrupole moment Q (Stone, IAEA, INDC(NDS)-0833, 2021). A site's number counts its element's sites in the structure's order."], "caution": "Some of these results are doubtful; see the notes after them.", "values": {"sites": {"Ru": {"Vzz_1e21_V_per_m2": 3.92, "asymmetry": 0.38, "isotope": "101Ru", "quadrupole_coupling_size_MHz": 43.6, "highest_NQR_line_MHz": 12.8}, "S1": {"Vzz_1e21_V_per_m2": 15.8, "asymmetry": 0.0, "Vzz_axis": "along c (towards a neighbouring S)", "isotope": "33S", "quadrupole_coupling_size_MHz": 26.4, "highest_NQR_line_MHz": 13.2}, "S2": {"Vzz_1e21_V_per_m2": 17.8, "asymmetry": 0.44, "Vzz_axis": "towards a neighbouring S", "isotope": "33S", "quadrupole_coupling_size_MHz": 29.9, "highest_NQR_line_MHz": 15.4}}}, "structure": {"cell": {"a": 8.078, "c": 9.709}, "sites": [["Ru", "9d", 0.5, 0, 0.5], ["S", "6c", 0, 0, 0.1127], ["S", "18f", 0.0253, 0.2742, 0.3652]], "relaxed_in": "r²SCAN", "starting_structure": "a calculated one from the Alexandria database"}, "ground_state": {"method": "r²SCAN", "program": "dft", "energy_above_hull_meV_per_atom": 84, "magnetic_order": "none"}, "notes_on_the_results": {"notes": ["By Löwdin's projections, S1's p orbital along the axis of Vzz holds 1.14 electrons, and the two across it 1.54 each on average; S2's p orbital along the axis of Vzz holds 1.10 electrons, and the two across it 1.57 each on average. These counts move charge from anions to cations, so they compare only between sites with like neighbours, and to about 0.03 electron. In our tests such counts followed large changes of a gradient, but not always those of about 10%.", "At Ru, a coarser mesh of k-points may change the gradient by up to a quarter, or by 0.04 × 10²¹ V/m² where it is small."]}, "run_times": {"this_property": ["r²SCAN single point with electric field gradients, 2 runs (11 atoms): 8 s (500 k-points) and 14 s (1,024 k-points) on 16 vCPUs (Intel Xeon).", "r²SCAN single point (11 atoms, 500 k-points): 9 s on 16 vCPUs (Intel Xeon).", "Together these used 8.3 vCPU-minutes."]}}